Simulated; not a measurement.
{"formula": "C16H16Cl2N4O6", "space_group": "P-1", "property": "band gap under pressure", "method": {"name": "r²SCAN+rVV10, from cells of slightly less and more volume with the shape and atoms relaxed, at 0 K", "program": "dft", "known_error": "In our tests of r²SCAN on nine mostly stiff crystals without moments, the gap's dE/d ln V was on average 1.0 eV from the measured one and its dE/dP 7 meV per GPa, though a soft crystal's error per GPa can be many times that."}, "notes": ["Its molecules, chains or layers are only weakly bound to one another, so the modulus, and any slope per GPa, is rough.", "The remaining notes are on the crystal's structure and ground state.", "In a crystal of molecules, the gap in r²SCAN+rVV10 was typically 35 to 45% narrower than by G₀W₀ in our tests."], "structure": {"cell": {"a": 6.676, "b": 8.557, "c": 8.869, "alpha": 64.2, "beta": 84.25, "gamma": 89.13}, "sites": [["C", "2i", 0.0906, 0.0908, 0.3438], ["C", "2i", 0.1797, 0.1957, 0.1689], ["C", "2i", 0.1787, 0.9443, 0.4628], ["C", "2i", 0.1972, 0.3748, 0.0985], ["C", "2i", 0.2836, 0.4649, 0.933], ["C", "2i", 0.3212, 0.196, 0.9146], ["C", "2i", 0.3485, 0.3743, 0.8411], ["C", "2i", 0.3876, 0.8911, 0.4289], ["H", "2i", 0.1095, 0.3244, 0.5917], ["H", "2i", 0.1457, 0.4422, 0.1732], ["H", "2i", 0.1918, 0.4786, 0.4197], ["H", "2i", 0.215, -0.0214, 0.1252], ["H", "2i", 0.2978, 0.6056, 0.8752], ["H", "2i", 0.3598, 0.1161, 0.8494], ["H", "2i", 0.4139, 0.4401, 0.7122], ["H", "2i", 0.4269, 0.2931, 0.4917], ["O", "2i", 0.2113, 0.3566, 0.4947], ["O", "2i", 0.4265, 0.7321, 0.532], ["O", "2i", 0.4922, 0.007, 0.6823], ["N", "2i", 0.086, 0.8555, 0.6164], ["N", "2i", 0.2393, 0.1133, 0.0737], ["Cl", "2i", 0.1411, 0.7274, 0.2179]], "relaxed_in": "r²SCAN+rVV10", "starting_structure": "a measured one from the Crystallography Open Database"}, "values": {"gap_slope_with_pressure_meV_per_GPa": -84.4, "gap_slope_with_log_volume_eV": 1.21, "least_direct_gap_slope_with_log_volume_eV": 1.12, "hydrostatic_bulk_modulus_GPa": 14.3}, "ground_state": {"method": "r²SCAN+rVV10", "program": "dft", "energy_above_hull_meV_per_atom": 218, "band_gap_eV": 2.73, "magnetic_order": "none"}, "notes_on_the_results": {"notes": ["With 2% less and more volume (steps of 0.02 in ln V), and the shape and atoms relaxed, the pressure changes by +0.31 and −0.26 GPa, which is a bulk modulus of 14.3 GPa. Each 1% of volume changes a by 0.55%, b by 0.21% and c by 0.38%, and the angles too.", "The r²SCAN+rVV10 gap changes by −25 meV when squeezed and by +23 meV when stretched, so dE/d ln V is 1.21 eV and dE/dP is −84.4 meV per GPa.", "The least direct gap changes by −24 meV when squeezed and by +21 meV when stretched, so its dE/d ln V is 1.12 eV and its dE/dP is −78.4 meV per GPa.", "The remaining notes are on the crystal's structure and ground state.", "Its volume ends 5% smaller than in the measured structure from which it began. The calculation leaves out thermal and zero-point expansion."]}, "run_times": {"this_property": ["r²SCAN+rVV10 relaxation in a fixed cell, 11 runs (44 atoms, 96 k-points): from 31 s (1 step) to 2.9 min (9 steps) on 16 vCPUs, summing to 14 min.", "r²SCAN+rVV10 single point with band energies, 3 runs (44 atoms, bands at 53 k-points): from 20 s (24 k-points) to 33 s (36 k-points) on 16 vCPUs (Intel Xeon), summing to 76 s.", "Together these used 4.1 vCPU-hours."]}}